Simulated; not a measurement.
{"formula": "ScRhIn2", "space_group": "I4/mmm", "property": "orbital make-up of the electronic states", "method": {"name": "r²SCAN, with Löwdin's projections of the states", "program": "our DFT code", "known_error": "In our tests on 61 crystals, our DFT code and VASP agreed within 0.05 eV on a centre and 1 point on a share nine times in ten, but another choice of orbitals often changes a share by 10 to 60% of itself, and typically moves a centre by 0.1 eV, or by 0.3 for an early metal's d and 0.7 for a metal's p."}, "notes": ["Our DFT code projects the states on free atoms' orbitals, made orthogonal by Löwdin's method, and our own script averages over energy, so counts and shares are approximate.", "A shell's centre is the mean energy of the middle 80% of its filled states, over all its element's atoms, and its marks are the means around their 10% and 90% points. Its count includes its share of the bonds, so a formally empty shell has one too.", "Energies are from the Fermi level, and states are counted down to −12 eV, or −17 for Sc 3d, In 5s and In 5p. A shell may have gaps between its marks, so its centre is a mean and needn't be a level. Weight in a distant band can pull a mark far out, and the centre too.", "Densities of states are of both spins, and are converged to about 5%, except beside narrow peaks and in dips. Those at the Fermi level are averaged over about 0.1 eV, so beside a steep edge they take in its tail.", "The rest of the states lies in shells that aren't named, such as most elements' outer s, or in no orbital, as between the atoms. Most metals' empty p shells aren't projected on, so their neighbours' counts and shares take in part of that weight.", "The d shell of Sc is wide enough to take in part of the neighbours' states, so its weight in the filled states and at the Fermi level can be too high.", "These states are calculated without spin–orbit coupling, which would split In 5p."], "structure": {"cell": {"a": 4.381, "c": 16.409}, "sites": [["Sc", "4e", 0, 0, 0.1438], ["Rh", "4d", 0, 0.5, 0.25], ["In", "4c", 0, 0.5, 0], ["In", "4e", 0, 0, 0.352]], "relaxed_in": "r²SCAN", "starting_structure": "a calculated one from the Alexandria database"}, "values": {"filled_shells": {"Sc 3d": {"electrons_per_atom": 1.8, "centre_eV": -2.19, "lower_mark_eV": -5.2, "upper_mark_eV": -0.3}, "Rh 4d": {"electrons_per_atom": 8.4, "centre_eV": -2.59, "lower_mark_eV": -4.0, "upper_mark_eV": -1.4}, "In 5s": {"electrons_per_atom": 1.1, "centre_eV": -5.78, "lower_mark_eV": -8.7, "upper_mark_eV": -1.6}, "In 5p": {"electrons_per_atom": 2.1, "centre_eV": -3.27, "lower_mark_eV": -7.2, "upper_mark_eV": -0.6}}, "states_at_the_fermi_level_per_eV_per_atom": 0.45, "mean_states_per_eV_per_atom_in_ranges_from_the_fermi_level": {"−1.5 to 0 eV": 0.5, "−0.3 to 0 eV": 0.48, "0 to 0.3 eV": 0.39, "0 to 1.5 eV": 0.53}, "shares_at_the_fermi_level_percent": {"In 5p": 37, "Sc 3d": 33, "Rh 4d": 17, "In 5s": 6, "the rest": 6}, "states_at_the_fermi_level_per_eV_per_atom_of_its_element": {"Sc 3d": 0.6, "Rh 4d": 0.32, "In 5s": 0.057, "In 5p": 0.33}}, "ground_state": {"method": "r²SCAN", "program": "our DFT code", "energy_above_hull_meV_per_atom": 44, "magnetic_order": "none"}, "notes_on_the_results": {"notes": ["Within 1.5 eV of the Fermi level the density of states, per eV and atom and averaged over about 0.1 eV, is highest (0.76) at +0.65 eV. Within 1.5 eV of the Fermi level it is lowest (0.34) at +0.30 eV."]}, "run_times": {"this_property": ["Our DFT code, r²SCAN single point with density of states (8 atoms, 9×9×9 k-mesh, 16×16×16 k-mesh for the density of states): 20 s on 16 vCPUs (AMD EPYC)."]}}